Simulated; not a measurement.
{"material": "amorphous SiO₂/largely crystalline HfO₂ with an oxide layer of 75% Sc and 25% Nb", "family": "dipole layers between amorphous silica and largely crystalline hafnia", "design": {"dopant": "Sc", "codopant": "Nb", "share": 25}, "added_cations_1e14_per_cm2": {"Nb": 1.81, "Sc": 5.44}, "method": "Learned potentials made this structure. NEP89 quenched the two films, and PET-MAD relaxed them, and then, with every mass set to 25 u, melted the middle of the stack at 5000 K, held it at 3200 K for 4.5 ps, cooled it to 1400 K in 9 ps and then to 100 K, and relaxed it. r²SCAN at 500 eV (PAW, Γ point, dipole correction) then relaxed it for up to 12 steps, towards 0.12 eV/Å. Atoms tagged 0 stayed where the potentials put them, and those tagged 2 moved as one body. The undoped stacks' and crystalline oxides' values were calculated beforehand in the DFT code, with the same PAW files. A threshold shift is the vacuum step of a blank, which is the same stack with a layer of HfO₂, less this stack's.", "check_against_measurements": "This method missed its check: for six elements, differences between mean shifts were 0.32 V off, where 0.25 was allowed and predicting no change gives 0.44. That supports a large change's direction, and not its size. The other quantities are unchecked. No measured shift was compared for Nb. Measured with Sc alone, in other stacks: −0.05 V for a whole film of its oxide, with fixed charge taken out (Adachi et al., ECS Transactions 11(4), 157, 2007).", "limits": "There is no silicon channel, gate metal or fixed charge, and the layer was put at the interface by hand. The potentials have no explicit long-range electrostatics. PET-MAD's energies favour large dipoles more than r²SCAN's do, so it probably exaggerates differences between layers. The slab's free faces can set its gap. The melt's height is fixed by an assumed volume for each oxide, which the added thickness mostly repeats.", "note": "This is one small glass. Its step scatters from glass to glass by 0.6 to 1.2 V, depending on the layer, so only the mean of many is a prediction. A state's shares are as the DFT code divides it among the atoms, and another division would give other shares.", "zero_of_the_shifts": "The blank only adds HfO₂ to HfO₂, which should shift nothing, yet its vacuum step lies 0.26 ± 0.05 V from that of the stack with no layer, for an unknown cause. So the zero of these shifts is unsure by about that much, and those from the blank were mostly more negative than the measured ones. This layer's mean shift is negative from the blank and positive from the stack with no layer, so the calculation doesn't show which way it moves a threshold.", "threshold_shift_of_all_cells_V": {"mean": -0.209, "standard_error": 0.058, "cells": 128, "mean_from_the_stack_with_no_layer": 0.055}, "r2SCAN": {"vacuum_step_hafnia_less_silica_eV": -0.783, "slab_gap_eV": 3.241, "highest_filled_state_shares": {"O": 0.95, "Si": 0.0, "Hf": 0.05, "Sc": 0.0, "Nb": 0.0}, "lowest_empty_state_shares": {"O": 0.32, "Si": 0.01, "Hf": 0.02, "Sc": 0.08, "Nb": 0.56}, "threshold_shift_V": -0.84, "largest_force_left_eV_per_angstrom": 0.119, "dopants": {"Nb": {"effective_coordination_number": 4.51, "oxygen_bond_angstrom": 1.904, "share_of_its_oxygens_on_Si": 0.4, "share_of_its_oxygens_on_Hf": 0.4}, "Sc": {"effective_coordination_number": 4.69, "oxygen_bond_angstrom": 2.062, "share_of_its_oxygens_on_Si": 0.4, "share_of_its_oxygens_on_Hf": 0.52}}, "Si_O_Si_bridges": 41, "oxygens_on_one_Si": 14, "O_O_bonds": 0}, "structure_from_the_learned_potentials": {"cell_angstrom": [10.5, 10.5, 29.0], "elements": "O Si O Si O O O Si Si Si Si O O O O O O O Si O O O O O O O O Si Si O O O Si Si Si Si O O O O O Si O Si Si O O Si O O O Si Si Si O O Si O O O O O O O O O O Si Si O O Si O O O O Hf O Hf O Hf O O O O O O O Hf O O O O Hf O Hf Hf Hf Hf Hf O O O O O O O O Hf Hf O O O O O O O O Hf Hf O O Hf O Hf O O Hf O Hf O Hf O O Hf O Hf O Hf Hf O Hf O O O O O O O O O Sc Sc O Sc Nb Sc Sc Sc O O Nb O O O O", "tags": "1110001101110111100011001101110100101100111100011110000000010000010000011221121111111212211212212211222212111121112221121222222221121121221211221111111111111111111111", "positions_angstrom": [[7.798, 2.948, 15.456], [2.515, 0.704, 14.733], [6.246, 2.489, 9.769], [8.991, 2.382, 6.443], [5.299, 9.043, 7.343], [9.316, 6.219, 5.358], [2.027, 1.093, 13.177], [9.205, 2.221, 11.17], [4.609, 7.704, 7.926], [0.292, 4.469, 10.331], [5.193, 2.486, 11.004], [9.906, 3.149, 10.053], [9.418, 9.768, 7.705], [0.425, 9.594, 12.371], [7.071, 5.367, 9.854], [2.975, 7.29, 11.669], [4.333, 5.169, 9.633], [3.86, 3.095, 8.231], [1.38, 1.75, 6.802], [6.755, 5.609, 5.35], [10.468, 1.654, 12.058], [4.526, 7.864, 9.511], [10.026, 8.776, 5.356], [5.055, 3.831, 6.091], [5.413, 4.005, 11.617], [8.448, 1.132, 10.229], [8.08, 2.36, 7.797], [4.387, 7.778, 11.117], [9.056, 3.858, 16.017], [0.07, 7.075, 12.244], [10.437, 7.407, 7.555], [8.233, 2.878, 12.251], [5.292, 5.45, 6.024], [2.692, 6.386, 6.374], [2.814, 1.116, 9.516], [8.342, 5.941, 8.983], [5.485, 6.625, 11.546], [9.786, 5.627, 9.738], [0.071, 2.704, 6.716], [8.96, 0.892, 5.739], [1.787, 4.338, 9.663], [1.089, 0.464, 11.982], [0.661, 4.494, 11.921], [9.93, 8.444, 11.726], [9.948, 10.167, 6.207], [8.339, 5.241, 7.542], [8.464, 3.611, 5.524], [7.414, 1.593, 9.06], [8.469, 8.614, 12.388], [1.88, 0.347, 10.596], [5.572, 1.517, 12.246], [4.161, 2.634, 6.709], [5.199, 0.071, 7.858], [8.218, 5.172, 5.924], [0.951, 0.298, 6.204], [2.693, 2.35, 6.037], [10.4, 7.28, 5.924], [2.547, 5.174, 7.468], [3.906, 0.121, 8.836], [10.111, 8.671, 10.078], [8.208, 7.57, 8.824], [5.4, 6.366, 7.39], [3.919, 6.022, 5.34], [6.625, 0.3, 8.565], [1.715, 1.569, 8.366], [3.669, 2.136, 10.527], [4.995, 1.237, 6.731], [9.597, 8.398, 8.555], [3.162, 4.442, 8.795], [3.12, 7.67, 7.268], [1.366, 6.71, 5.523], [5.643, 5.303, 10.618], [1.108, 4.738, 17.74], [1.856, 9.68, 23.656], [1.857, 6.182, 23.66], [2.265, 1.525, 19.022], [4.998, 4.359, 19.514], [1.855, 2.68, 23.656], [4.684, 7.94, 19.346], [3.075, 9.376, 19.552], [3.983, 0.773, 19.512], [1.817, 7.79, 17.349], [7.017, 7.793, 18.792], [5.583, 6.181, 20.107], [8.451, 5.753, 18.864], [4.262, 4.432, 21.646], [2.616, 4.587, 13.623], [9.511, 4.438, 21.645], [3.007, 7.931, 23.231], [5.617, 9.805, 19.874], [3.317, 6.614, 15.434], [9.515, 7.93, 21.647], [2.972, 6.752, 19.386], [3.004, 0.93, 23.228], [6.782, 0.933, 21.843], [7.052, 6.191, 17.187], [0.421, 9.68, 22.126], [5.672, 6.182, 22.13], [1.479, 8.079, 19.336], [8.864, 7.607, 19.609], [9.508, 0.937, 21.643], [1.536, 4.432, 21.842], [9.548, 9.684, 23.594], [9.546, 2.684, 23.596], [5.366, 2.988, 14.86], [9.549, 6.182, 23.602], [0.144, 0.38, 17.47], [5.672, 8.588, 14.102], [6.811, 9.671, 17.916], [10.1, 4.485, 19.04], [6.786, 4.433, 21.84], [3.545, 4.22, 16.406], [10.449, 2.706, 19.93], [4.387, 1.832, 17.574], [4.258, 0.932, 21.646], [7.108, 6.182, 23.659], [4.298, 9.683, 23.604], [5.889, 5.964, 15.401], [0.429, 9.19, 16.517], [8.253, 0.932, 23.228], [0.421, 9.694, 20.089], [4.298, 6.179, 23.599], [8.258, 7.931, 23.23], [1.541, 7.931, 21.84], [3.004, 4.43, 23.23], [7.105, 2.684, 23.657], [6.788, 7.93, 21.842], [5.668, 2.683, 22.13], [7.107, 9.68, 23.657], [10.02, 0.775, 19.286], [9.342, 3.347, 17.545], [5.669, 9.681, 22.131], [5.345, 2.479, 20.027], [8.35, 10.196, 19.129], [0.419, 2.682, 22.127], [9.541, 8.953, 15.237], [8.256, 4.432, 23.229], [1.533, 0.931, 21.839], [2.794, 5.908, 17.456], [0.421, 6.183, 22.13], [3.273, 4.221, 18.792], [4.266, 4.908, 14.789], [4.263, 7.937, 21.649], [4.295, 2.681, 23.598], [4.755, 9.279, 11.681], [6.788, 0.976, 16.945], [6.245, 4.124, 17.753], [1.897, 9.871, 15.314], [4.872, 9.153, 17.528], [2.149, 2.092, 15.453], [10.03, 8.187, 18.192], [4.911, 7.825, 15.91], [2.377, 2.81, 17.515], [7.08, 0.24, 13.869], [7.077, 2.312, 13.691], [5.877, 2.561, 16.67], [7.903, 8.803, 14.283], [1.129, 3.215, 13.691], [1.695, 6.173, 12.591], [7.067, 8.199, 16.347], [4.867, 6.574, 17.674], [5.336, 10.194, 13.246], [10.282, 3.699, 14.954], [0.224, 6.406, 19.993], [4.113, 0.376, 14.48], [8.528, 5.399, 16.139]]}, "structure_after_r2SCAN": {"cell_angstrom": [10.5, 10.5, 29.0], "elements": "O Si O Si O O O Si Si Si Si O O O O O O O Si O O O O O O O O Si Si O O O Si Si Si Si O O O O O Si O Si Si O O Si O O O Si Si Si O O Si O O O O O O O O O O Si Si O O Si O O O O Hf O Hf O Hf O O O O O O O Hf O O O O Hf O Hf Hf Hf Hf Hf O O O O O O O O Hf Hf O O O O O O O O Hf Hf O O Hf O Hf O O Hf O Hf O Hf O O Hf O Hf O Hf Hf O Hf O O O O O O O O O Sc Sc O Sc Nb Sc Sc Sc O O Nb O O O O", "tags": "1110001101110111100011001101110100101100111100011110000000010000010000011221121111111212211212212211222212111121112221121222222221121121221211221111111111111111111111", "positions_angstrom": [[7.972, 2.863, 15.252], [2.658, 0.616, 14.57], [6.227, 2.53, 9.69], [8.991, 2.382, 6.443], [5.299, 9.043, 7.343], [9.316, 6.219, 5.358], [2.116, 1.008, 13.038], [9.289, 2.233, 11.072], [4.609, 7.704, 7.926], [0.314, 4.479, 10.321], [5.199, 2.496, 10.944], [10.039, 3.107, 9.951], [9.418, 9.768, 7.705], [0.43, 9.542, 12.331], [7.072, 5.366, 9.846], [2.972, 7.274, 11.67], [4.349, 5.155, 9.619], [3.86, 3.095, 8.231], [1.38, 1.75, 6.802], [6.755, 5.609, 5.35], [10.502, 1.599, 11.986], [4.512, 7.823, 9.499], [10.026, 8.776, 5.356], [5.055, 3.831, 6.091], [5.419, 3.999, 11.606], [8.457, 1.148, 10.195], [8.08, 2.36, 7.797], [4.374, 7.763, 11.102], [9.217, 3.796, 15.795], [0.158, 7.015, 12.199], [10.437, 7.407, 7.555], [8.336, 2.991, 12.094], [5.292, 5.45, 6.024], [2.692, 6.386, 6.374], [2.815, 1.109, 9.503], [8.342, 5.941, 8.983], [5.478, 6.617, 11.538], [9.771, 5.608, 9.742], [0.071, 2.704, 6.716], [8.96, 0.892, 5.739], [1.814, 4.378, 9.674], [1.105, 0.389, 11.91], [0.666, 4.468, 11.906], [9.995, 8.36, 11.66], [9.948, 10.167, 6.207], [8.339, 5.241, 7.542], [8.464, 3.611, 5.524], [7.404, 1.601, 9.046], [8.492, 8.489, 12.207], [1.882, 0.282, 10.523], [5.686, 1.484, 12.098], [4.161, 2.634, 6.709], [5.199, 0.071, 7.858], [8.218, 5.172, 5.924], [0.951, 0.298, 6.204], [2.693, 2.35, 6.037], [10.4, 7.28, 5.924], [2.547, 5.174, 7.468], [3.906, 0.121, 8.836], [10.204, 8.628, 10.03], [8.208, 7.57, 8.824], [5.4, 6.366, 7.39], [3.919, 6.022, 5.34], [6.625, 0.3, 8.565], [1.715, 1.569, 8.366], [3.658, 2.14, 10.516], [4.995, 1.237, 6.731], [9.597, 8.398, 8.555], [3.162, 4.442, 8.795], [3.12, 7.67, 7.268], [1.366, 6.71, 5.523], [5.649, 5.302, 10.604], [1.298, 4.628, 17.468], [2.106, 9.559, 23.334], [2.107, 6.061, 23.339], [2.465, 1.381, 18.736], [5.19, 4.238, 19.24], [2.104, 2.558, 23.335], [4.888, 7.818, 19.055], [3.289, 9.252, 19.265], [4.194, 0.644, 19.197], [2.013, 7.673, 17.036], [7.199, 7.69, 18.491], [5.812, 6.055, 19.784], [8.644, 5.673, 18.598], [4.511, 4.311, 21.325], [2.784, 4.425, 13.374], [9.76, 4.316, 21.324], [3.256, 7.809, 22.91], [5.844, 9.695, 19.568], [3.453, 6.495, 15.084], [9.764, 7.808, 21.326], [3.174, 6.629, 19.082], [3.253, 0.809, 22.908], [7.032, 0.811, 21.522], [7.208, 6.109, 16.918], [0.67, 9.559, 21.805], [5.921, 6.06, 21.81], [1.698, 7.958, 19.019], [9.056, 7.535, 19.311], [9.757, 0.815, 21.322], [1.786, 4.311, 21.52], [9.797, 9.563, 23.273], [9.795, 2.563, 23.275], [5.559, 2.908, 14.61], [9.799, 6.06, 23.281], [0.294, 0.274, 17.172], [5.786, 8.546, 13.881], [6.999, 9.581, 17.65], [10.29, 4.398, 18.791], [7.036, 4.312, 21.519], [3.752, 4.121, 16.103], [10.696, 2.591, 19.621], [4.565, 1.736, 17.296], [4.507, 0.81, 21.325], [7.358, 6.06, 23.338], [4.548, 9.562, 23.283], [6.049, 5.897, 15.114], [0.575, 9.079, 16.242], [8.502, 0.811, 22.907], [0.632, 9.564, 19.765], [4.548, 6.058, 23.278], [8.507, 7.81, 22.909], [1.791, 7.81, 21.519], [3.253, 4.308, 22.909], [7.354, 2.562, 23.336], [7.038, 7.809, 21.521], [5.917, 2.562, 21.809], [7.357, 9.559, 23.336], [10.227, 0.661, 19.008], [9.498, 3.286, 17.317], [5.919, 9.559, 21.81], [5.58, 2.359, 19.708], [8.571, 10.03, 18.864], [0.668, 2.561, 21.806], [9.695, 8.875, 14.954], [8.505, 4.311, 22.908], [1.782, 0.81, 21.518], [2.973, 5.788, 17.144], [0.67, 6.062, 21.809], [3.479, 4.128, 18.495], [4.468, 4.797, 14.471], [4.513, 7.816, 21.328], [4.544, 2.56, 23.277], [4.732, 9.289, 11.577], [6.983, 0.911, 16.727], [6.424, 4.057, 17.474], [2.082, 9.742, 15.083], [5.051, 9.079, 17.247], [2.265, 1.985, 15.297], [10.212, 8.055, 17.865], [5.035, 7.738, 15.636], [2.558, 2.718, 17.275], [7.226, 0.189, 13.675], [7.246, 2.252, 13.502], [6.058, 2.485, 16.425], [7.996, 8.721, 14.108], [1.274, 3.106, 13.505], [1.773, 6.124, 12.666], [7.226, 8.124, 16.069], [5.028, 6.498, 17.363], [5.459, 10.18, 13.086], [10.453, 3.646, 14.759], [0.444, 6.303, 19.682], [4.268, 0.368, 14.34], [8.691, 5.335, 15.873]]}, "run_times": ["melt and quench of 2 cells with the learned potential PET-MAD, 64 runs (166 atoms): 2,977 to 4,756 s each on 4 vCPUs (AMD EPYC, Intel Xeon).", "r²SCAN relaxation, 128 runs (166 atoms): 106 to 1,069 s each on 16 vCPUs (AMD EPYC, Intel Xeon).", "HSE06 single point, 4 runs (166 atoms): 467 to 502 s each on 16 vCPUs (AMD EPYC)."]}